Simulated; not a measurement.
{"step": "Si–F + H₂O → Si–OH + HF", "site": "a dangling bond on Si, backed by three Si", "place": "0.5 Å into the Si from interface 2, the lower (001) face of Si under HfSiO₄", "stack": "HfSiO₄ on Si(001)", "series": ["water at one passivated site (at H126, a dangling bond on Si, backed by three Si) in a stack of HfSiO₄ on Si(001), by the passivant", "the step X–F + H₂O → X–OH + HF (X is the site's own atom), at the dangling bonds in a stack of HfSiO₄ on Si(001)"], "model": "The clean cell has 234 atoms and is 10.9 × 10.9 Å in the plane. It repeats 17 Å of Si and 16 Å of amorphous HfSiO₄, with no vacuum. The cell is a periodic stack of 17 Å of Si(001), at its own r²SCAN lattice in the plane, and 16 Å of amorphous HfSiO₄, of about 5.5 g/cm³. The channel's two faces have 24 Si–O and 4 Si–H bonds, and 2 Si–Si between their own atoms. The film has just enough oxygen to close every shell. The learned potentials NEP89 and PET-MAD melted the film and cooled it over about 160 ps, with restraints that kept the faces' chosen bonds, the layers and a small dipole, and kept it from crystallising. It was chosen from several such quenches for a clean gap and a weak field in the channel, in r²SCAN. r²SCAN made and undid 24 defects in it, to let it settle, and relaxed its atoms and its period. A real interface has many local structures, and this is only one model.", "method": "Plane-wave PAW DFT in our DFT code, with waves that fade out about a cutoff of 510 eV and end at 561, the one k-point (¼, ¼, ¼) and 0.01 eV of Gaussian smearing. A model of springs sketched routes for this step, with its possible partners and the sides from which they meet. A learned potential followed those, and proposed 3 routes. The meta-GGA r²SCAN took a single point at each one's top, and relaxed the ends of each, with all atoms free in a fixed lattice. It ran a climbing-image nudged elastic band of five inner images on 1 of them. The screened hybrid HSE06 then relaxed that route's ends and band again. The values in the double range-separated hybrid HISS are single points on HSE06's structures. The values in r²SCAN+rVV10 and the GGA RPBE are single points on r²SCAN's structures. The periodic images of each stage's fitted dipole are removed by this study's own model of layered dielectrics. Every functional's start, top and end were solved with a search for lower electronic states. This is one step at one site of one model, and another mechanism can be lower. The energies have no vibrations, tunnelling or temperature.", "known_errors": "Against 10 measured activation energies of H₂'s reaction with dangling bonds and of the H's loss, with zero-point terms, HSE06 was 0.35 eV off on average (16% of their size). That missed our marks, but beat predicting no change between like cases. The others' mean misses were: HISS 0.36 eV (17%), r²SCAN 0.39 eV (18%). At the Si and Ge of a channel, its barriers counted from H₂ in the gas were on average 0.33 eV too low (21%), and its energies to free an H atom 0.48 eV too high (18%). Some of the measured barriers count from H₂ dissolved in the oxide, which could move that first error by 0.1 eV (6%) either way. Those are all in Si, SiGe, SiC or SiO₂, and no other material's, passivant's or step's energy was checked. In 162 cases drawn at random, a wider search from another seed found a top over 0.1 eV lower in r²SCAN for 11, by up to 1.05 eV (65% of its barrier). In 124 cases, VASP's r²SCAN barrier on the same structures differed by 0.01 eV on average (0.9%). A site alone was relaxed once from the clean stack's structure, with no search for lower forms. ", "notes": ["In HSE06 and r²SCAN the program warned that an end may lie above its minimum, which would make the barrier from it too low."], "conventions": "The reaction energy is the end's less the start's. Each is this route's own local minimum, with the reactants or the products side by side, and their lowest form can lie well under it. Atoms keep their numbers in the clean stack, but for added ones and the site's own H, which follow those, and z runs across the layers. Each near atom is given in one periodic image, so a bond may cross the cell's edge. An IAO charge is an atom's charge in our DFT code's intrinsic atomic orbitals.", "bonds_in_HSE06": {"broken": ["Si8–F235", "O236–H238"], "formed": ["Si8–O236", "F235–H238"]}, "barrier_eV": {"HSE06": 0.57, "HISS": 0.63, "r²SCAN": 0.58, "r²SCAN+rVV10": 0.58, "RPBE": 0.45}, "reverse_barrier_eV": {"HSE06": 0.64, "HISS": 0.67, "r²SCAN": 0.61, "r²SCAN+rVV10": 0.6, "RPBE": 0.56}, "reaction_energy_eV": {"HSE06": -0.07, "HISS": -0.04, "r²SCAN": -0.03, "r²SCAN+rVV10": -0.02, "RPBE": -0.11}, "eV over the neutral passivated site alone and H₂O in the gas": {"start": {"HSE06": 0.1, "HISS": 0.03, "r²SCAN": -0.14, "r²SCAN+rVV10": -0.36, "RPBE": 0.59}, "top": {"HSE06": 0.67, "HISS": 0.66, "r²SCAN": 0.44, "r²SCAN+rVV10": 0.22, "RPBE": 1.04}, "end": {"HSE06": 0.03, "HISS": -0.02, "r²SCAN": -0.17, "r²SCAN+rVV10": -0.38, "RPBE": 0.48}}, "agreement_of_the_functionals": {"spread_of_the_barrier": "0.18 eV, or 32% of HSE06's barrier", "all_give_the_reaction_energy_one_sign": true}, "paths": {"HSE06": {"distance_along_it_angstrom": [0.0, 1.11, 2.62, 4.53, 5.63, 6.64, 7.71], "uncorrected_energy_eV": [0.0, 0.0, 0.15, 0.37, 0.58, -0.02, -0.08], "lengths_angstrom": {"Si8–F235": [1.61, 1.62, 1.65, 1.72, 2.18, 2.91, 3.08], "Si8–O236": [2.76, 2.57, 1.96, 1.83, 1.76, 1.68, 1.68], "F235–H238": [2.79, 3.01, 2.75, 2.02, 1.55, 0.98, 0.97], "O236–H238": [0.97, 0.96, 0.98, 0.97, 1.0, 1.45, 1.5]}}, "r²SCAN": {"distance_along_it_angstrom": [0.0, 1.54, 3.53, 5.23, 6.3, 6.79, 8.11], "uncorrected_energy_eV": [0.0, 0.06, 0.39, 0.59, 0.02, 0.08, -0.03], "lengths_angstrom": {"Si8–F235": [1.62, 1.63, 1.7, 2.2, 2.93, 2.98, 3.08], "Si8–O236": [2.8, 2.21, 1.87, 1.76, 1.68, 1.69, 1.68], "F235–H238": [2.79, 2.84, 2.2, 1.6, 0.99, 1.02, 0.97], "O236–H238": [0.98, 0.98, 0.97, 1.0, 1.45, 1.36, 1.51]}}}, "hydrogen's_vibrations_in_r²SCAN": {"moving_atoms_with_all_others_held": ["H238"], "harmonic_modes_per_cm": {"start": [650, 1179, 3422], "top": [796, 968, 3047], "end": [866, 1006, 2870]}, "note": "The top's unstable mode needs atoms that are held here, so it isn't among these, and the top's zero-point term keeps a mode too many.", "zero_point_energy_to_add_eV": {"barrier": {"H": -0.027, "D": -0.019}, "reverse_barrier": {"H": 0.004, "D": 0.003}, "reaction_energy": {"H": -0.032, "D": -0.022}}}, "rates": {"about": "Estimates as (kT/h) exp(−barrier/kT), with any zero-point term above, and with no entropy or tunnelling. They are for atoms that already lie as at that end, so the supply of a reactant isn't in them. A barrier under 0.15 eV has none, nor has a path with no top between its ends, or an end that is held or that lies over a dip. The isotope ratio is from the harmonic partition functions of the modes above. An error of 0.1 eV is a factor of 18 at 125 °C, and of 6 at 400 °C.", "forward at 125 °C": {"log10_per_second": {"HSE06": 6.0, "HISS": 5.3, "r²SCAN": 5.9, "r²SCAN+rVV10": 5.9, "RPBE": 7.6}, "spread_in_decades": 2.3, "rate_over_that_with_D_for_every_moving_H": 1.3}, "forward at 400 °C": {"log10_per_second": {"HSE06": 9.1, "HISS": 8.6, "r²SCAN": 9.0, "r²SCAN+rVV10": 9.0, "RPBE": 10.0}, "spread_in_decades": 1.4, "rate_over_that_with_D_for_every_moving_H": 1.1}, "reverse at 125 °C": {"log10_per_second": {"HSE06": 4.8, "HISS": 4.4, "r²SCAN": 5.1, "r²SCAN+rVV10": 5.3, "RPBE": 5.8}, "spread_in_decades": 1.4, "rate_over_that_with_D_for_every_moving_H": 0.9}, "reverse at 400 °C": {"log10_per_second": {"HSE06": 8.3, "HISS": 8.1, "r²SCAN": 8.6, "r²SCAN+rVV10": 8.6, "RPBE": 8.9}, "spread_in_decades": 0.8, "rate_over_that_with_D_for_every_moving_H": 1.0}}, "electrons_in_HSE06": {"gap of Si, eV": 1.13, "start": {"iao_charges": {"F235": -0.54, "O236": -0.79, "H237": 0.38, "H238": 0.39, "Si8": 0.65}}, "top": {"iao_charges": {"F235": -0.67, "O236": -0.67, "H237": 0.4, "H238": 0.43, "Si8": 0.58}}, "end": {"iao_charges": {"F235": -0.54, "O236": -0.79, "H237": 0.4, "H238": 0.44, "Si8": 0.51}}}, "ends_in_HSE06": {"start": [{"atom": "F235", "bonds_angstrom": {"Si8": 1.612}}, {"atom": "O236", "bonds_angstrom": {"H237": 0.962, "H238": 0.973}, "bond_angles_degrees": [103.0]}, {"atom": "H237", "bonds_angstrom": {"O236": 0.962}}, {"atom": "H238", "bonds_angstrom": {"O236": 0.973}}, {"atom": "Si8", "bonds_angstrom": {"F235": 1.612, "Si15": 2.34, "Si16": 2.35, "Si5": 2.415}, "bond_angles_degrees": [102.6, 104.7, 110.7, 111.0, 112.1, 115.1]}], "end": [{"atom": "F235", "bonds_angstrom": {"H238": 0.967}}, {"atom": "O236", "bonds_angstrom": {"H237": 0.978, "Si8": 1.677}, "bond_angles_degrees": [117.8]}, {"atom": "H237", "bonds_angstrom": {"O236": 0.978}}, {"atom": "H238", "bonds_angstrom": {"F235": 0.967}}, {"atom": "Si8", "bonds_angstrom": {"O236": 1.677, "Si16": 2.339, "Si15": 2.345, "Si5": 2.391}, "bond_angles_degrees": [105.0, 106.8, 109.8, 111.0, 111.1, 113.0]}]}, "near_atoms_in_HSE06_angstrom": {"start": {"H238": [-0.07, 2.88, -0.82], "O236": [-0.72, 3.1, -0.12], "F235": [-0.56, 0.34, 0.23], "H237": [-1.56, 2.96, -0.57], "Si8": [-1.05, 0.98, 1.62], "O159": [0.22, 0.02, -2.76], "O188": [-2.26, 0.91, -2.17], "O121": [2.81, -1.62, 0.01], "Si211": [1.33, 1.2, -2.85], "Si140": [-1.37, -0.03, -3.1], "O234": [0.73, 2.6, -2.3], "O173": [0.59, -3.15, -1.41], "Si15": [-2.01, -0.8, 2.79], "Si16": [0.73, 1.92, 2.83], "Si3": [2.67, -2.44, 1.43], "O125": [-3.19, -2.32, -0.11], "Si5": [-2.88, 2.54, 1.44], "O123": [-3.36, 2.5, -0.13], "O119": [2.67, 3.09, 0.32], "Si1": [1.93, 3.59, 1.67], "Si14": [0.85, -3.46, 2.7], "Si199": [-0.58, -4.31, -1.31], "Si24": [-0.57, -2.17, 4.07], "O124": [-1.0, -4.54, 0.22], "Hf145": [-3.86, 2.06, -2.07], "O118": [0.95, 4.8, 1.19], "Si6": [-0.33, -5.16, 1.58], "Si22": [-0.61, 3.26, 4.23], "Hf224": [1.3, 4.34, -3.11], "Si23": [-3.34, 0.49, 4.25], "Si13": [-1.97, 4.45, 2.69], "O213": [0.05, 5.28, -2.01], "O180": [-3.61, 4.02, -2.63]}, "top, those over 0.1 Å from the start": {"H238": [0.0, 0.0, 0.0], "O236": [-0.62, 0.79, -0.03], "F235": [0.55, -0.64, 1.31], "H237": [-1.28, 0.87, -0.81], "Si8": [-0.94, 0.91, 1.7], "O188": [-2.12, 0.86, -2.07], "Si5": [-2.77, 2.54, 1.45], "O123": [-3.2, 2.48, -0.13], "O118": [0.79, 4.66, 1.09]}, "end, those over 0.1 Å from the start": {"H238": [-0.23, -0.77, 0.27], "O236": [-0.58, 0.68, 0.12], "F235": [-0.1, -1.65, 0.64], "H237": [-1.18, 0.91, -0.62], "Si8": [-1.07, 1.08, 1.67], "O188": [-2.16, 0.88, -2.1], "Si5": [-2.86, 2.64, 1.45], "O123": [-3.25, 2.53, -0.13], "O118": [0.8, 4.65, 1.11]}}, "run_times": ["r²SCAN relaxation in our DFT code (234 atoms): 97 s on 16 vCPUs (AMD EPYC).", "r²SCAN single point with a search for lower states in our DFT code, 2 runs (234 atoms): 191 to 439 s each on 16 vCPUs (AMD EPYC, Intel Xeon).", "sketches of the reaction's routes from a model of springs: 4 s on 2 vCPUs (AMD EPYC).", "searches for saddles and their ends with a learned potential, and not DFT (237 atoms): 229 s on one shared H100.", "r²SCAN single point in our DFT code, 3 runs (237 atoms): 40 to 47 s each on 16 vCPUs (AMD EPYC).", "r²SCAN relaxation of a reaction's end in our DFT code, 7 runs (234 to 237 atoms): 116 to 282 s each on 16 vCPUs (AMD EPYC, Intel Xeon).", "r²SCAN elastic band in our DFT code (237 atoms): 55 s on one H100.", "r²SCAN single point with a search for lower states in our DFT code, 3 runs (237 atoms): 15 s each on one H100.", "HSE06 relaxation in our DFT code (234 atoms): 419 s on 16 vCPUs (AMD EPYC).", "HSE06 single point with a search for lower states in our DFT code (234 atoms): 46 s on one H200.", "HSE06 relaxation of a reaction's end in our DFT code, 3 runs (234 to 237 atoms): 17 to 21 s each on one H100.", "HSE06 elastic band in our DFT code (237 atoms): 112 s on one H100.", "HSE06 single point with a search for lower states in our DFT code, 4 runs (234 to 237 atoms): 49 to 50 s each on one H100.", "HISS single point with a search for lower states in our DFT code, 5 runs (234 to 237 atoms): 67 to 94 s each on one H100.", "RPBE single point with a search for lower states in our DFT code, 3 runs (237 atoms): 11 s each on one H100.", "RPBE single point with a search for lower states in our DFT code, 2 runs (234 atoms): 123 to 208 s each on 16 vCPUs (AMD EPYC, AMD EPYC 9755).", "r²SCAN+rVV10 single point with a search for lower states in our DFT code, 3 runs (237 atoms): 12 to 13 s each on one H100.", "r²SCAN+rVV10 single point with a search for lower states in our DFT code, 2 runs (234 atoms): 193 to 251 s each on 16 vCPUs (AMD EPYC, Intel Xeon).", "r²SCAN displacements of hydrogen in our DFT code, 3 runs (237 atoms): 302 to 314 s each on 16 vCPUs (AMD EPYC 9755, Intel Xeon 6975P-C)."]}